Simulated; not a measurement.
{"formula": "BiZnO3", "space_group": "P-1", "property": "a calculation that gave no result", "of": {"calculation": "a search for hops corrected by DFT", "settings": {"ion": "Zn", "by": "interstitial", "directions": 1}}, "method": {"name": "a search for hops corrected by DFT, for the crystal as relaxed in r²SCAN", "program": "UPET 0.3.1, and the DFT code"}, "notes": ["The remaining notes are on the crystal's structure and ground state.", "The gap of an oxide of Zn, Cd, In or tetravalent Sn in r²SCAN is often half the real one."], "structure": {"cell": {"a": 5.495, "b": 5.685, "c": 7.997, "alpha": 91.88, "beta": 90.45, "gamma": 93.77}, "sites": [["Bi", "2i", 0.0096, 0.4442, 0.2133], ["Bi", "2i", 0.4919, 0.9465, 0.2765], ["Zn", "1a", 0, 0, 0], ["Zn", "1b", 0, 0, 0.5], ["Zn", "1e", 0.5, 0.5, 0], ["Zn", "1h", 0.5, 0.5, 0.5], ["O", "2i", 0.1114, 0.9082, 0.7275], ["O", "2i", 0.1657, 0.6957, 0.0391], ["O", "2i", 0.1938, 0.6559, 0.3975], ["O", "2i", 0.2814, 0.2384, 0.0989], ["O", "2i", 0.3395, 0.4503, 0.7558], ["O", "2i", 0.3434, 0.1665, 0.4741]], "relaxed_in": "r²SCAN", "starting_structure": "a calculated one from the Alexandria database"}, "ground_state": {"method": "r²SCAN", "program": "dft", "energy_above_hull_meV_per_atom": 70, "magnetic_order": "none"}, "notes_on_the_results": {"notes": ["No barrier is given for interstitial Zn, since one candidate hop's saddle wasn't reached or wasn't sought, and the learned potential's rough energy halfway along it, 0.60 eV in this supercell, leaves open that this hop gives a lower path, once 0.31 eV is allowed for that energy's error. The search ran in the learned potential PET-MAD, in a supercell of 80 atoms that repeats every 10.9 Å, with the crystal's lattice held. The interstitial is made by adding Zn²⁺, against a uniform background charge. In PET-MAD the perfect supercell is slightly unstable: relaxed from small random shifts, its atoms end up to 0.28 Å from their sites, and its energy falls by 0.7 meV per atom, or 0.06 eV in all. The hops are those of the distorted supercell, with one of each kind standing for the rest. As the potential relaxes it in this supercell, without DFT, the interstitial can rest in several forms. Form A is at (0.10, 0.33, 0.53), with 4 O at 1.90 to 2.12 Å, 1 more O at 2.38 Å, 3 Bi at 2.83 to 3.31 Å and 2 Zn at 2.66 to 2.71 Å. Form B, which is 0.04 eV higher, is a pair of Zn atoms 2.91 Å apart that share one Zn2 site. Form C, which is 0.07 eV higher, is at (0.04, 0.21, 0.79), with 4 O at 1.93 to 2.16 Å, 1 more O at 2.64 Å, 3 Bi at 2.85 to 3.13 Å and 2 Zn at 2.65 to 3.02 Å (1 atom of Bi has moved 1.2 Å). Form D, which is 0.37 eV higher, is spread out, with 3 Zn atoms off their sites in place of 2, whose sites span 7.06 Å. Form E is 0.37 eV higher, F is 0.72 eV higher and G is 0.74 eV higher. In r²SCAN, form A is the lowest, and form B is 0.03 eV higher and form C is 0.53 eV higher. Energies are counted from the interstitial's lowest form, and the potential's values, in the same supercell, are in brackets. Those values, all of the potential's other figures below and the lengths of the hops come from structures that the potential relaxed and DFT didn't. The interstitial's hops calculated in r²SCAN are one from form B to form B, in which 2 atoms move together, by 1.18 and 1.18 Å, with its saddle at 0.19 eV (0.24); one from form A to form A, in which 2 atoms move together, by 1.95 and 1.95 Å, at 0.19 eV (0.24); one from form B to form B, in which 4 atoms move together, by 2.31, 2.31, 0.97 and 0.97 Å, at 0.49 eV (0.50); one from form A to form B, in which 3 atoms move together, by 2.33, 2.31 and 0.97 Å, at 0.49 eV (0.50); one from form A to form A, in which 2 atoms move together, by 2.33 and 2.33 Å, at 0.50 eV (0.50). The potential's own energies, on structures that it relaxed and DFT didn't, give 0.50 eV in this supercell. Taken as they stand, DFT's give a path along [110] at 0.49 eV. That figure is at best an upper limit, and doesn't count as a value. In the supercell the potential has 0.50 eV for the saddle that limits its own easiest path, and on the same structures, with no atom moved, a second potential, PET-OMat, has 0.67 eV."]}, "run_times": {"this_calculation": ["The learned potential PET-MAD, relaxations and nudged elastic bands for an interstitial's hops, then single points of the smaller cell in PET-OMat (81 atoms, at least 33 paths, minima and saddles relaxed again with 321 atoms): 2.1 h on 16 vCPUs (Intel Xeon).", "The learned potential PET-MAD, finite-difference Hessian to precondition DFT's steps, 8 runs (81 atoms): 60 s to 2.2 min each on 4 vCPUs, summing to 13 min.", "r²SCAN single point, 30 runs (81 atoms, 1 k-point, charged cell): 21 to 50 s each on 4 vCPUs (Intel Xeon), summing to 20 min.", "Together these used 36 vCPU-hours."]}}